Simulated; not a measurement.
{"formula": "HfRh6Ga5", "space_group": "Cmmm", "property": "optical response and colour of a metal", "method": {"name": "r²SCAN", "program": "dft", "known_error": "In our tests on 21 metals, its reflectance near 633 nm missed the measured one by 4 percentage points in the median, but by 19 to 28 in copper, TiN and AuAl₂, and in an earlier test by 38 in VN."}, "notes": ["The spectrum is that of independent particles, without local fields or spin–orbit coupling. The free electrons' damping isn't calculated, but taken as 0.1 eV. The transitions between bands are smeared by 0.1 eV, and their lifetimes, which would smooth peaks and dips, are left out.", "A reflectance is a flat surface's at normal incidence, and the colour is that of its mirror reflection in daylight. They and ε are means over polarisations. The film is free-standing and has that mean ε, and the sunlight is AM1.5G. The sphere is far smaller than the wavelength, and a value for a range is a mean over photon energy.", "The lowest plasmon is taken as the first energy at which ε₁ rises through zero with an ε₂ under 2, or under 5 if that zero is sharp. The strongest peak of energy loss can lie far higher. Over 8 eV ε₁ often grazes zero, so the plasmon can be many eV wide, and another zero could have counted. Its energy hasn't been tested against measurement."], "values": {"unscreened_plasma_energy_of_free_electrons_eV": 3.91, "least_unscreened_plasma_energy_over_polarisations_eV": 2.92, "polarisation_of_plasmon_and_onset": "along c", "lowest_plasmon_eV": 18.91, "interband_onset_eV": null, "reflectance_percent": {"450 nm": 47, "550 nm": 46, "633 nm": 46, "650 nm": 46}, "permittivity_at_633_nm": {"ε1": 6.6, "ε2": 15}, "interband_ε2": {"0.5 eV": 34, "0.75 eV": 25, "1 eV": 26, "1.25 eV": 22, "1.5 eV": 19, "2 eV": 15, "3 eV": 16, "5 eV": 9.0}, "colour_CIELAB": {"L*": 74, "a*": 0, "b*": -1, "C*": 1}, "sunlight_absorbed_by_an_opaque_piece_percent": 49, "daylight_through_a_10_nm_film_percent": 27, "width_of_hyperbolic_range_eV": 0.0, "absorption_of_a_small_sphere_in_water_um2_per_um3": {"400 to 700 nm": 12, "700 to 1350 nm": 5.8}, "mean_interband_ε2_from_800_to_2500_nm": 24}, "structure": {"cell": {"a": 4.19, "b": 12.565, "c": 6.443}, "sites": [["Hf", "2a", 0, 0, 0], ["Rh", "4l", 0, 0.5, 0.2635], ["Rh", "8n", 0, 0.1699, 0.2552], ["Ga", "2d", 0, 0, 0.5], ["Ga", "4i", 0, 0.333, 0], ["Ga", "4j", 0, 0.335, 0.5]], "relaxed_in": "r²SCAN", "starting_structure": "a calculated one from the Alexandria database"}, "ground_state": {"method": "r²SCAN", "program": "dft", "energy_above_hull_meV_per_atom": 6, "magnetic_order": "none"}, "notes_on_the_results": {"notes": ["The free electrons' plasma energy is 3.91 eV (3.4 along a, 2.9 along b and 5.1 along c). The plasmon is given for light polarised along c, where the crystal conducts best. That polarisation's ε₁ first rises through zero at 1.80 eV, but with an ε₂ of 17 that is too damped to count as a plasmon. The lowest zero that is sharp, or has little loss, is the plasmon at 18.91 eV.", "For light polarised along c, the ε₂ of the transitions between bands is already over 1 at 0.3 eV, the lowest energy that is looked at, so no onset is given. A clear window, in which it stays under 1 just above the plasmon, is looked for only where the plasmon lies under 5 eV.", "At 633 nm, by axis, ε is 11 + 12i along a, 9.0 + 18i along b and −0.29 + 16i along c. Depending on the polarisation, it reflects 40% along a, 47% along b and 51% along c, a contrast of 10 points by the unrounded values.", "The absorption of a small sphere of it in water has no strong, clear peak between 0.5 and 5 eV, but rises to 41 μm² per μm³ by 5 eV. The sphere's plasmon needs ε₁ near −3.5 and a small ε₂.", "From 0.60 eV to 1.79 eV, ε₁ is negative for one polarisation and positive for another, and that is the widest of several such stretches. But to count as hyperbolic it has to be larger in size than ε₂ in both, and no such range is 0.05 eV wide. Within that stretch it comes nearest at 0.72 eV, where ε is −3.8 + 28i along a, 13 + 18i along b and −27 + 38i along c."]}, "run_times": {"this_property": ["r²SCAN single point with independent-particle optics (12 atoms, 384 k-points, 186 bands, k·p interpolation between the k-points): 3.6 min on 4 vCPUs (AMD EPYC)."]}}